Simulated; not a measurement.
{"formula": "CuCd2F8", "space_group": "C2/m", "property": "altermagnetism and spin splitting", "method": {"name": "r²SCAN", "program": "dft", "known_error": "Its classing of a given order agreed with a second analysis for all 137 antiferromagnets in our tests, so it is as sure as the calculated order and structure."}, "notes": ["In the calculated order, spins are opposed in all of the Cu–Cu pairs at 4.42 Å and in none at 5.81 Å. The real crystal's pattern can be another.", "The remaining notes are on the crystal's structure and ground state.", "r²SCAN can choose the wrong magnetic order, or give one to a crystal that really has none."], "caution": "The crystal's structure or ground state is in some doubt; see the notes after the results.", "values": {"is_altermagnet": false, "largest_spin_moment_within_a_sphere_μB": 0.64}, "structure": {"cell": {"a": 9.227, "b": 7.071, "c": 4.416, "beta": 109.48}, "sites": [["Cu", "2a", 0, 0, 0], ["Cd", "4i", 0.338, 0, 0.6453], ["F", "4i", 0.1175, 0, 0.7595], ["F", "4i", 0.4078, 0, 0.1945], ["F", "8j", 0.1327, 0.1804, 0.2611]], "relaxed_in": "r²SCAN", "starting_structure": "a calculated one from the Alexandria database"}, "ground_state": {"method": "r²SCAN", "program": "dft", "energy_above_hull_meV_per_atom": 37, "magnetic_order": "antiferromagnetic"}, "notes_on_the_results": {"notes": ["It isn't an altermagnet, since a translation takes one spin's atoms to the other's, which makes the two spins' bands the same at every k-point. None of the orders that were searched is one.", "The remaining notes are on the crystal's structure and ground state.", "Without a U, the gap in r²SCAN of a compound with moments on an open d shell can be several times too narrow."]}}